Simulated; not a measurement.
{"formula": "BaSb2F12", "space_group": "P-1", "property": "electric field gradients and quadrupole couplings", "method": {"name": "r²SCAN+rVV10", "program": "dft", "known_error": "In our tests on 74 crystals, 83 quadrupole couplings of various elements lay typically 10% from the measured ones, and within 25% four times in five, though small ones can be far off."}, "notes": ["The gradients are for atoms at rest. Vzz is the tensor's principal value of largest size. A coupling is the size of eQVzz/h, for the isotope's tabulated quadrupole moment Q (Stone, IAEA, INDC(NDS)-0833, 2021). A site's number counts its element's sites in the structure's order.", "Spin–orbit coupling is left out, which can move the gradients at and beside Sb. In our tests it moved some heavy elements' by next to nothing, and Bi's in Bi₂Se₃ by over half.", "The remaining notes are on the crystal's structure and ground state.", "The gap of a halide in r²SCAN+rVV10 is typically 25 to 35% too narrow, by our tests."], "caution": "Some of these results are doubtful; see the notes after them.", "structure": {"cell": {"a": 4.916, "b": 4.923, "c": 8.864, "alpha": 101.96, "beta": 91.98, "gamma": 96.95}, "sites": [["Ba", "1a", 0, 0, 0], ["Sb", "2i", 0.4023, 0.3105, 0.7181], ["F", "2i", 0.1253, 0.4637, 0.8501], ["F", "2i", 0.1724, 0.9657, 0.7027], ["F", "2i", 0.2405, 0.4017, 0.547], ["F", "2i", 0.3116, 0.8524, 0.3812], ["F", "2i", 0.3781, 0.336, 0.2176], ["F", "2i", 0.4593, 0.7797, 0.092]], "relaxed_in": "r²SCAN+rVV10", "starting_structure": "a calculated one from the Materials Project"}, "values": {"sites": {"Ba": {"Vzz_1e21_V_per_m2": -3.7, "asymmetry": 0.79, "isotope": "137Ba", "quadrupole_coupling_size_MHz": 21.1, "highest_NQR_line_MHz": 11.6}, "Sb": {"Vzz_1e21_V_per_m2": 2.92, "asymmetry": 0.86, "Vzz_axis": "at 72° to its shortest bond (to F)", "isotope": "121Sb", "quadrupole_coupling_size_MHz": 38.4, "highest_NQR_line_MHz": 10.4}, "F1": {"Vzz_1e21_V_per_m2": 13.7, "asymmetry": 0.26}, "F2": {"Vzz_1e21_V_per_m2": 15.2, "asymmetry": 0.16}, "F3": {"Vzz_1e21_V_per_m2": 18.1, "asymmetry": 0.01}, "F4": {"Vzz_1e21_V_per_m2": 17.0, "asymmetry": 0.05}, "F5": {"Vzz_1e21_V_per_m2": 15.8, "asymmetry": 0.05}, "F6": {"Vzz_1e21_V_per_m2": 13.2, "asymmetry": 0.26}}}, "ground_state": {"method": "r²SCAN+rVV10", "program": "dft", "energy_above_hull_meV_per_atom": 0, "magnetic_order": "none"}, "notes_on_the_results": {"notes": ["By Löwdin's projections, Sb's p orbital along the axis of Vzz holds 0.49 electrons, and the two across it 0.49 each on average. These counts move charge from anions to cations, so they compare only between sites with like neighbours, and to about 0.03 electron. In our tests an imbalance of under 0.2 electron followed the gradient poorly.", "Where the asymmetry is near 1, Vzz's sign and axis say little.", "The remaining notes are on the crystal's structure and ground state.", "The crystal's relaxation began in space group P1 with 15 atoms in the primitive cell, and ended within 0.03 Å of the higher symmetry of space group P-1."]}, "run_times": {"this_property": ["r²SCAN+rVV10 single point with electric field gradients (15 atoms, 192 k-points): 11 s on 16 vCPUs (AMD EPYC).", "r²SCAN+rVV10 single point (15 atoms, 192 k-points): 20 s on 16 vCPUs (AMD EPYC).", "Together these used 8.3 vCPU-minutes."]}}